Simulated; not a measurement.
{"formula": "BaCoF4", "space_group": "Cmc2_1", "property": "a calculation that gave no result", "of": "the electronic and static permittivities, Born charges and optical vibrations at Γ", "method": {"name": "the dielectric response, starting from the crystal as relaxed in r²SCAN+D4", "program": "our DFT code", "in_general": "Perturbation theory gives the electronic permittivity and, except in most magnets, the Born charges. Where it can't take the ground state's functional, another stands in. Harmonic vibrations give the ions' part. Against measurements, r²SCAN's electronic permittivity was typically 5% off (HSE06's 2%), at worst 31% high or 66% low, and the top frequency 3%. Across 120 crystals, r²SCAN's static permittivity was typically 4% off below 20, and 21% above. Our DFT code gives the electrons' response and force constants. A repeat uses VASP. Our own scripts take slopes where runs give only forces or Berry phases, impose symmetry and sum rules, find the modes, and apply Gonze and Lee's formulas."}, "notes": ["Its times may leave out other runs that it had begun."], "structure": {"cell": {"a": 4.199, "b": 14.43, "c": 5.826}, "sites": [["Ba", "4a", 0, 0.1448, 0], ["Co", "4a", 0, 0.411, 0.04], ["F", "4a", 0, 0.078, 0.5459], ["F", "4a", 0, 0.2995, 0.2419], ["F", "4a", 0, 0.3317, 0.764], ["F", "4a", 0, 0.4727, 0.3557]], "relaxed_in": "r²SCAN+D4", "starting_structure": "a measured one from the Crystallography Open Database"}, "notes_on_the_results": {"notes": ["The electrons settled in another state."]}, "run_times": {"this_calculation": ["Our DFT code, r²SCAN+D4 single point with Berry-phase polarisation (24 atoms, 80 k-points, spin-polarised): 81 s on 16 vCPUs (AMD EPYC)."]}}